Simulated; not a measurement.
{"formula": "In4(P2S6)3", "space_group": "P2_1/c", "property": "surface energy and band edges", "of": {"face": "(1 0 0)", "termination": "9 S, with 3 P at 0.55 Å beneath it as cut"}, "method": {"name": "r²SCAN+rVV10 on a slab, with HSE06 for the band edges that are marked so", "program": "dft", "known_error": "In our tests on ten faces, ionisation energies were on average 0.4 eV off in HSE06 and 0.8 in r²SCAN, and up to 1.1 and 1.7 too low (MgO), and seven faces' affinities 0.3 and 0.4 eV off on average, and up to 0.9 and 1.2; the surface energy is untested."}, "notes": ["Layers, chains or molecules can stay where the learned potential left them, with forces under the limit, so the outer atoms' moves are unsure.", "The cut breaks no bond between nearest neighbours.", "The slab is bare and stoichiometric. A learned potential (PET-OMat) chose its cut and starting positions, from which r²SCAN+rVV10 relaxed it, with its middle held. A reconstruction may have been missed.", "The remaining notes are on the crystal's structure and ground state.", "The gap in r²SCAN+rVV10 is typically 20 to 30% too narrow, by our tests."], "values": {"surface_energy_J_per_m2": 0.13, "cleavage_energy_meV_per_A2": 16.8, "ionisation_energy_eV": 6.45, "electron_affinity_eV": 4.51, "ionisation_energy_hse06_eV": 6.85, "electron_affinity_hse06_eV": 4.31, "gap_at_face_eV": 1.93, "tensile_surface_stress_averaged_over_directions_N_per_m": 0.0, "outer_atoms_move_out_from_slab_middle_A": {"S": 0.01}}, "structure": {"cell": {"a": 6.854, "b": 10.537, "c": 18.248, "beta": 107.34}, "sites": [["In", "4e", 0.0004, 0.1497, 0.3242], ["In", "4e", 0.002, 0.179, 0.0107], ["P", "4e", 0.1691, 0.0085, 0.8533], ["P", "4e", 0.1711, 0.5129, 0.6861], ["P", "4e", 0.1704, 0.0035, 0.516], ["S", "4e", 0.2463, 0.5057, 0.584], ["S", "4e", 0.2469, 0.5107, 0.9184], ["S", "4e", 0.2465, 0.1739, 0.9158], ["S", "4e", 0.2538, 0.0183, 0.7571], ["S", "4e", 0.2517, 0.6579, 0.0818], ["S", "4e", 0.2587, 0.6523, 0.4136], ["S", "4e", 0.2581, 0.6734, 0.7459], ["S", "4e", 0.2601, 0.1487, 0.2448], ["S", "4e", 0.2606, 0.1554, 0.5851]], "relaxed_in": "r²SCAN+rVV10", "starting_structure": "a measured one from the Crystallography Open Database", "slab": {"atoms": 168, "thickness_A": 19.6, "surface_cell": {"a": 10.54, "b": 18.25, "gamma": 90.0}}}, "ground_state": {"method": "r²SCAN+rVV10", "program": "dft", "energy_above_hull_meV_per_atom": 0, "magnetic_order": "none"}, "run_times": {"this_property": ["The learned potential PET-OMat, first guess at the structure, which DFT may not use (56 atoms): 22 s on 4 vCPUs (AMD EPYC).", "The learned potential PET-OMat, screening and relaxations of candidate slabs, 4 runs: from 4.2 min (at most 128 atoms, 1 face) to 9.4 min (at most 128 atoms, 10 faces) on 16 vCPUs (AMD EPYC), summing to 25 min.", "r²SCAN+rVV10 relaxation in a fixed cell (112 atoms, 2 k-points, cell with vacuum, 4 steps): 4 s on one H100 GPU.", "r²SCAN+rVV10 single point, 12 runs: from 12 s (56 atoms, 10 k-points) to 2.0 min (168 atoms, 2 k-points, cell with vacuum) on 16 vCPUs, summing to 11 min.", "r²SCAN+rVV10 relaxation in a fixed cell, 5 runs (2 k-points, cell with vacuum): from 62 s (112 atoms, 7 steps) to 2.9 min (168 atoms, 6 steps) on 16 vCPUs, summing to 8.3 min.", "r²SCAN+rVV10 single point with band energies, 5 runs: from 10 s (56 atoms, 6 k-points, bands at 1 k-point) to 6.2 min (168 atoms, 4 k-points, bands at 9 k-points, cell with vacuum) on 16 vCPUs, summing to 16 min.", "HSE06 single point with band energies (56 atoms, 4 k-points, bands at 2 k-points): 56 s on 32 vCPUs (AMD EPYC).", "HSE06 single point, 3 runs (112 atoms, 2 k-points, cell with vacuum): 2.6 to 6.0 min each on 16 vCPUs, summing to 11 min.", "Together these used 20 vCPU-hours and 4 s of an H100.", "These runs were for 3 cuts of its faces together."]}}